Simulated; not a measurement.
{"series": "recombinative desorption, as the reaction changes (crystal: Si; face: (001)-2×1; cover of the other sites: Cl; site: the two atoms of one dimer)", "what_changes": "the reaction", "about": "These values are gathered from the members' own records, and the series may have further members that aren't given here. A pair of members is compared in the methods that have both. The methods disagree on it if two put it in opposite orders, each by more than any stated margin, and it's otherwise too close to tell if one is within that margin. Signs are counted likewise. A percentage is null where the mean size is within the margin. Agreement between methods doesn't show that they're right.", "quantities": [{"quantity": "the barrier from the lowest earlier minimum on the surface to the saddle, in eV", "methods_and_checks": ["Plane-wave PAW DFT on slabs in VASP 6.6.1, with no zero-point terms. A learned potential proposed the structures, r²SCAN+rVV10 converged them, and any other method is a single point on those. This sort of step missed our check against measurements. Against 6 measured barriers to the desorption of H₂ from Si, Ge and diamond, and of HCl and HBr from Ge, with zero-point terms added and the lowest of our mechanisms for each, r²SCAN+rVV10 was off by 0.33 eV on average (15% of their mean size), and too high in 4. On the same structures the error was 0.34 eV (15%) in HSE06-D3(BJ), 0.43 eV (19%) in rev-vdW-DF2, 0.49 eV (21%) in RPBE. Of 8 differences over 0.3 eV between those cases, r²SCAN+rVV10 had the right sign in 8, and was off by 0.63 eV (39%) on average. Most of the references rest on desorption peaks with an assumed prefactor, and are uncertain by about 15%. The largest misses, on diamond, are each for one mechanism. These checks, and any counts of repeated searches, are from calculations in our DFT code, another code. On our DFT code's structures for 81 cases, VASP's barriers and energies differed from that code's by a mean 0.016 eV in r²SCAN+rVV10 (1.4% of their mean size), by 0.009 eV or less in HSE06-D3(BJ) and RPBE (under 1%), and by 0.031 eV in rev-vdW-DF2 (3%). In the 38 quickest of 64 cases that were repeated whole, r²SCAN+rVV10's values differed by a median 0.013 eV (1%). But three of those searches ended with another path or site, and had values up to fourfold, or 1.5 eV, apart. RPBE has no dispersion term, so can put a state that dispersion binds, as it does a large adsorbed molecule, far too high. The methods' agreement is therefore also counted without it. A value “on a cluster” is a hybrid's on the slab, corrected to the named method on a cluster that is cut from it, and so isn't independent of that hybrid's."], "members": [{"member": "Br* + H* → HBr(g), at the two atoms of one dimer (Si–Br and Si–H)", "note": "Its own record lists a doubt. Its saddle is very loose, or another motion's.", "r²SCAN+rVV10": 2.6, "HSE06-D3(BJ)": 2.52, "rev-vdW-DF2": 2.32, "RPBE": 2.35, "ωB97M-V on a cluster": 2.58}, {"member": "CH₃* + H* → CH₄(g), at the two atoms of one dimer (Si–CH₃ and Si–H)", "r²SCAN+rVV10": 2.84, "CCSD(T) on a cluster": 3.09, "HSE06-D3(BJ)": 2.81, "rev-vdW-DF2": 2.67, "RPBE": 2.7, "ωB97M-V on a cluster": 3.09}, {"member": "F* + H* → HF(g), at the two atoms of one dimer (Si–F and Si–H)", "note": "Its own record lists a doubt. Its saddle is very loose, or another motion's.", "r²SCAN+rVV10": 2.85, "CCSD(T) on a cluster": 2.88, "HSE06-D3(BJ)": 2.73, "rev-vdW-DF2": 2.58, "RPBE": 2.58, "ωB97M-V on a cluster": 2.82}, {"member": "I* + H* → HI(g), at the two atoms of one dimer (Si–I and Si–H)", "note": "Its own record lists a doubt. Its saddle is very loose, or another motion's.", "r²SCAN+rVV10": 2.46, "HSE06-D3(BJ)": 2.4, "rev-vdW-DF2": 2.19, "RPBE": 2.23, "ωB97M-V on a cluster": 2.46}], "agreement": {"margin": 0.03, "all methods but RPBE and ωB97M-V on a cluster and CCSD(T) on a cluster": {"on_each_member's_sign": {"agree": 4, "disagree": 0}, "on_each_pair's_order": {"agree": 5, "disagree": 0, "too_close_to_tell": 1}}, "all methods": {"on_each_member's_sign": {"agree": 4, "disagree": 0}, "on_each_pair's_order": {"agree": 5, "disagree": 0, "too_close_to_tell": 1}}, "HSE06-D3(BJ) against r²SCAN+rVV10": {"on_each_member's_sign": {"agree": 4, "disagree": 0}, "on_each_pair's_order": {"agree": 5, "disagree": 0, "too_close_to_tell": 1}, "mean_difference": -0.0725, "mean_absolute_difference_as_percent_of_the_mean_size": 2.7, "mean_absolute_difference_in_changes_between_members_as_percent_of_their_mean_size": 20.6}, "rev-vdW-DF2 against r²SCAN+rVV10": {"on_each_member's_sign": {"agree": 4, "disagree": 0}, "on_each_pair's_order": {"agree": 5, "disagree": 0, "too_close_to_tell": 1}, "mean_difference": -0.248, "mean_absolute_difference_as_percent_of_the_mean_size": 9.2, "mean_absolute_difference_in_changes_between_members_as_percent_of_their_mean_size": 23.4}, "RPBE against r²SCAN+rVV10": {"on_each_member's_sign": {"agree": 4, "disagree": 0}, "on_each_pair's_order": {"agree": 5, "disagree": 0, "too_close_to_tell": 1}, "mean_difference": -0.222, "mean_absolute_difference_as_percent_of_the_mean_size": 8.3, "mean_absolute_difference_in_changes_between_members_as_percent_of_their_mean_size": 29.1}, "ωB97M-V on a cluster against r²SCAN+rVV10": {"on_each_member's_sign": {"agree": 4, "disagree": 0}, "on_each_pair's_order": {"agree": 5, "disagree": 0, "too_close_to_tell": 1}, "mean_difference": 0.05, "mean_absolute_difference_as_percent_of_the_mean_size": 2.8, "mean_absolute_difference_in_changes_between_members_as_percent_of_their_mean_size": 61.0}, "CCSD(T) on a cluster against r²SCAN+rVV10": {"on_each_member's_sign": {"agree": 2, "disagree": 0}, "on_each_pair's_order": {"agree": 0, "disagree": 0, "too_close_to_tell": 1}, "mean_difference": 0.14, "mean_absolute_difference_as_percent_of_the_mean_size": 4.9, "mean_absolute_difference_in_changes_between_members_as_percent_of_their_mean_size": null}}}, {"quantity": "the largest rise on the whole way from the reactants to the products, any desorption included, in eV", "methods_and_checks": ["Plane-wave PAW DFT on slabs in VASP 6.6.1, with no zero-point terms. A learned potential proposed the structures, r²SCAN+rVV10 converged them, and any other method is a single point on those. This sort of step missed our check against measurements. Against 6 measured barriers to the desorption of H₂ from Si, Ge and diamond, and of HCl and HBr from Ge, with zero-point terms added and the lowest of our mechanisms for each, r²SCAN+rVV10 was off by 0.33 eV on average (15% of their mean size), and too high in 4. On the same structures the error was 0.34 eV (15%) in HSE06-D3(BJ), 0.43 eV (19%) in rev-vdW-DF2, 0.49 eV (21%) in RPBE. Of 8 differences over 0.3 eV between those cases, r²SCAN+rVV10 had the right sign in 8, and was off by 0.63 eV (39%) on average. Most of the references rest on desorption peaks with an assumed prefactor, and are uncertain by about 15%. The largest misses, on diamond, are each for one mechanism. These checks, and any counts of repeated searches, are from calculations in our DFT code, another code. On our DFT code's structures for 81 cases, VASP's barriers and energies differed from that code's by a mean 0.016 eV in r²SCAN+rVV10 (1.4% of their mean size), by 0.009 eV or less in HSE06-D3(BJ) and RPBE (under 1%), and by 0.031 eV in rev-vdW-DF2 (3%). In the 38 quickest of 64 cases that were repeated whole, r²SCAN+rVV10's values differed by a median 0.013 eV (1%). But three of those searches ended with another path or site, and had values up to fourfold, or 1.5 eV, apart. RPBE has no dispersion term, so can put a state that dispersion binds, as it does a large adsorbed molecule, far too high. The methods' agreement is therefore also counted without it. A value “on a cluster” is a hybrid's on the slab, corrected to the named method on a cluster that is cut from it, and so isn't independent of that hybrid's."], "members": [{"member": "Br* + H* → HBr(g), at the two atoms of one dimer (Si–Br and Si–H)", "note": "Its own record lists a doubt.", "r²SCAN+rVV10": 3.11, "HSE06-D3(BJ)": 3.11, "rev-vdW-DF2": 2.87, "RPBE": 2.39, "ωB97M-V on a cluster": 3.17}, {"member": "CH₃* + H* → CH₄(g), at the two atoms of one dimer (Si–CH₃ and Si–H)", "r²SCAN+rVV10": 2.84, "CCSD(T) on a cluster": 3.09, "HSE06-D3(BJ)": 2.81, "rev-vdW-DF2": 2.67, "RPBE": 2.7, "ωB97M-V on a cluster": 3.09}, {"member": "F* + H* → HF(g), at the two atoms of one dimer (Si–F and Si–H)", "note": "Its own record lists a doubt.", "r²SCAN+rVV10": 3.24, "CCSD(T) on a cluster": 3.12, "HSE06-D3(BJ)": 3.03, "rev-vdW-DF2": 2.92, "RPBE": 2.66, "ωB97M-V on a cluster": 3.23}, {"member": "I* + H* → HI(g), at the two atoms of one dimer (Si–I and Si–H)", "note": "Its own record lists a doubt.", "r²SCAN+rVV10": 3.11, "HSE06-D3(BJ)": 3.19, "rev-vdW-DF2": 2.88, "RPBE": 2.31, "ωB97M-V on a cluster": 3.19}], "agreement": {"margin": 0.03, "all methods but RPBE and ωB97M-V on a cluster and CCSD(T) on a cluster": {"on_each_member's_sign": {"agree": 4, "disagree": 0}, "on_each_pair's_order": {"agree": 3, "disagree": 2, "too_close_to_tell": 1}}, "all methods": {"on_each_member's_sign": {"agree": 4, "disagree": 0}, "on_each_pair's_order": {"agree": 0, "disagree": 6}}, "HSE06-D3(BJ) against r²SCAN+rVV10": {"on_each_member's_sign": {"agree": 4, "disagree": 0}, "on_each_pair's_order": {"agree": 3, "disagree": 2, "too_close_to_tell": 1}, "mean_difference": -0.04, "mean_absolute_difference_as_percent_of_the_mean_size": 2.6, "mean_absolute_difference_in_changes_between_members_as_percent_of_their_mean_size": 75.0}, "rev-vdW-DF2 against r²SCAN+rVV10": {"on_each_member's_sign": {"agree": 4, "disagree": 0}, "on_each_pair's_order": {"agree": 5, "disagree": 0, "too_close_to_tell": 1}, "mean_difference": -0.24, "mean_absolute_difference_as_percent_of_the_mean_size": 7.8, "mean_absolute_difference_in_changes_between_members_as_percent_of_their_mean_size": 38.3}, "RPBE against r²SCAN+rVV10": {"on_each_member's_sign": {"agree": 4, "disagree": 0}, "on_each_pair's_order": {"agree": 2, "disagree": 3, "too_close_to_tell": 1}, "mean_difference": -0.56, "mean_absolute_difference_as_percent_of_the_mean_size": 18.2, "mean_absolute_difference_in_changes_between_members_as_percent_of_their_mean_size": 176.7}, "ωB97M-V on a cluster against r²SCAN+rVV10": {"on_each_member's_sign": {"agree": 4, "disagree": 0}, "on_each_pair's_order": {"agree": 5, "disagree": 0, "too_close_to_tell": 1}, "mean_difference": 0.095, "mean_absolute_difference_as_percent_of_the_mean_size": 3.3, "mean_absolute_difference_in_changes_between_members_as_percent_of_their_mean_size": 66.7}, "CCSD(T) on a cluster against r²SCAN+rVV10": {"on_each_member's_sign": {"agree": 2, "disagree": 0}, "on_each_pair's_order": {"agree": 0, "disagree": 0, "too_close_to_tell": 1}, "mean_difference": 0.065, "mean_absolute_difference_as_percent_of_the_mean_size": 6.1, "mean_absolute_difference_in_changes_between_members_as_percent_of_their_mean_size": 92.5}}}, {"quantity": "the reaction energy, in eV", "methods_and_checks": ["Plane-wave PAW DFT on slabs in VASP 6.6.1, with no zero-point terms. A learned potential proposed the structures, r²SCAN+rVV10 converged them, and any other method is a single point on those. This sort of step missed our check against measurements. Against 6 measured barriers to the desorption of H₂ from Si, Ge and diamond, and of HCl and HBr from Ge, with zero-point terms added and the lowest of our mechanisms for each, r²SCAN+rVV10 was off by 0.33 eV on average (15% of their mean size), and too high in 4. On the same structures the error was 0.34 eV (15%) in HSE06-D3(BJ), 0.43 eV (19%) in rev-vdW-DF2, 0.49 eV (21%) in RPBE. Of 8 differences over 0.3 eV between those cases, r²SCAN+rVV10 had the right sign in 8, and was off by 0.63 eV (39%) on average. Most of the references rest on desorption peaks with an assumed prefactor, and are uncertain by about 15%. The largest misses, on diamond, are each for one mechanism. These checks, and any counts of repeated searches, are from calculations in our DFT code, another code. On our DFT code's structures for 81 cases, VASP's barriers and energies differed from that code's by a mean 0.016 eV in r²SCAN+rVV10 (1.4% of their mean size), by 0.009 eV or less in HSE06-D3(BJ) and RPBE (under 1%), and by 0.031 eV in rev-vdW-DF2 (3%). In the 38 quickest of 64 cases that were repeated whole, r²SCAN+rVV10's values differed by a median 0.013 eV (1%). But three of those searches ended with another path or site, and had values up to fourfold, or 1.5 eV, apart. RPBE has no dispersion term, so can put a state that dispersion binds, as it does a large adsorbed molecule, far too high. The methods' agreement is therefore also counted without it. A value “on a cluster” is a hybrid's on the slab, corrected to the named method on a cluster that is cut from it, and so isn't independent of that hybrid's."], "members": [{"member": "Br* + H* → HBr(g), at the two atoms of one dimer (Si–Br and Si–H)", "note": "Its own record lists a doubt.", "r²SCAN+rVV10": 3.11, "HSE06-D3(BJ)": 3.11, "rev-vdW-DF2": 2.87, "RPBE": 2.39, "ωB97M-V on a cluster": 3.17}, {"member": "CH₃* + H* → CH₄(g), at the two atoms of one dimer (Si–CH₃ and Si–H)", "r²SCAN+rVV10": 2.15, "CCSD(T) on a cluster": 2.14, "HSE06-D3(BJ)": 2.12, "rev-vdW-DF2": 1.93, "RPBE": 1.49, "ωB97M-V on a cluster": 2.22}, {"member": "F* + H* → HF(g), at the two atoms of one dimer (Si–F and Si–H)", "note": "Its own record lists a doubt.", "r²SCAN+rVV10": 3.24, "CCSD(T) on a cluster": 3.12, "HSE06-D3(BJ)": 3.03, "rev-vdW-DF2": 2.92, "RPBE": 2.66, "ωB97M-V on a cluster": 3.23}, {"member": "I* + H* → HI(g), at the two atoms of one dimer (Si–I and Si–H)", "note": "Its own record lists a doubt.", "r²SCAN+rVV10": 3.11, "HSE06-D3(BJ)": 3.19, "rev-vdW-DF2": 2.88, "RPBE": 2.31, "ωB97M-V on a cluster": 3.19}], "agreement": {"margin": 0.03, "all methods but RPBE and ωB97M-V on a cluster and CCSD(T) on a cluster": {"on_each_member's_sign": {"agree": 4, "disagree": 0}, "on_each_pair's_order": {"agree": 3, "disagree": 2, "too_close_to_tell": 1}}, "all methods": {"on_each_member's_sign": {"agree": 4, "disagree": 0}, "on_each_pair's_order": {"agree": 3, "disagree": 3}}, "HSE06-D3(BJ) against r²SCAN+rVV10": {"on_each_member's_sign": {"agree": 4, "disagree": 0}, "on_each_pair's_order": {"agree": 3, "disagree": 2, "too_close_to_tell": 1}, "mean_difference": -0.04, "mean_absolute_difference_as_percent_of_the_mean_size": 2.8, "mean_absolute_difference_in_changes_between_members_as_percent_of_their_mean_size": 27.5}, "rev-vdW-DF2 against r²SCAN+rVV10": {"on_each_member's_sign": {"agree": 4, "disagree": 0}, "on_each_pair's_order": {"agree": 5, "disagree": 0, "too_close_to_tell": 1}, "mean_difference": -0.253, "mean_absolute_difference_as_percent_of_the_mean_size": 8.7, "mean_absolute_difference_in_changes_between_members_as_percent_of_their_mean_size": 9.5}, "RPBE against r²SCAN+rVV10": {"on_each_member's_sign": {"agree": 4, "disagree": 0}, "on_each_pair's_order": {"agree": 5, "disagree": 0, "too_close_to_tell": 1}, "mean_difference": -0.69, "mean_absolute_difference_as_percent_of_the_mean_size": 23.8, "mean_absolute_difference_in_changes_between_members_as_percent_of_their_mean_size": 22.0}, "ωB97M-V on a cluster against r²SCAN+rVV10": {"on_each_member's_sign": {"agree": 4, "disagree": 0}, "on_each_pair's_order": {"agree": 5, "disagree": 0, "too_close_to_tell": 1}, "mean_difference": 0.05, "mean_absolute_difference_as_percent_of_the_mean_size": 1.9, "mean_absolute_difference_in_changes_between_members_as_percent_of_their_mean_size": 8.6}, "CCSD(T) on a cluster against r²SCAN+rVV10": {"on_each_member's_sign": {"agree": 2, "disagree": 0}, "on_each_pair's_order": {"agree": 1, "disagree": 0}, "mean_difference": -0.065, "mean_absolute_difference_as_percent_of_the_mean_size": 2.4, "mean_absolute_difference_in_changes_between_members_as_percent_of_their_mean_size": 10.1}}}]}